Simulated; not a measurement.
{"formula": "Cu2HgSnS4", "space_group": "I-42m", "property": "relaxed structure and formation energy", "method": {"name": "r²SCAN", "program": "dft", "known_error": "On compounds other than oxides and halides in our tests, it missed measured formation enthalpies by 0.06 eV per atom and volumes by 1.6% on average. Its competing phases and elements may have used one too. Put on one zero, their energies agreed within 0.13 meV per atom in nine of ten, but about one magnetic run in fifty ended in another state."}, "notes": ["A learned potential took the relaxation's first steps, and DFT finished it. No distortion of lower symmetry was looked for, except any that an order of spins or orbitals brings, so the crystal may be unstable against one.", "The values with spin–orbit coupling rest on a further run, with no atom moved. All the others leave it out.", "The hull is built from a list of measured and predicted phases of these elements, in the same method. Most of those were relaxed by a learned potential and then loosely by DFT, which in a few left the potential's cell as it was.", "In our tests the cohesive energies of 22 transition metals missed by 0.4 eV per atom on average, and a compound carries its elements' errors in proportion.", "Our list of phases has no other structure of this formula, so none was compared.", "r²SCAN puts Cu's and Ag's filled d levels too high, so such a compound's gap is typically 0.6 to 1.1 eV too narrow, and can close."], "caution": "Some of these results are doubtful; see the notes after them.", "structure": {"cell": {"a": 5.587, "c": 10.934}, "sites": [["Cu", "4d", 0, 0.5, 0.25], ["Hg", "2a", 0, 0, 0], ["Sn", "2b", 0, 0, 0.5], ["S", "8i", 0.2399, 0.2399, 0.3588]], "relaxed_in": "r²SCAN", "before_relaxation": {"source": "a calculated one from the Materials Project", "space_group": "I-42m", "cell": {"a": 5.618, "c": 11.08}, "sites": [["Cu", "4d", 0, 0.5, 0.25], ["Hg", "2a", 0, 0, 0], ["Sn", "2b", 0, 0, 0.5], ["S", "8i", 0.2406, 0.2406, 0.3586]]}}, "values": {"formation_energy_eV_per_atom": -0.386, "energy_above_hull_meV_per_atom": 6, "cohesive_energy_eV_per_atom": 3.3, "band_gap_eV": 0.0, "states_at_fermi_level_per_eV_per_atom": 0.003, "unenhanced_sommerfeld_coefficient_mJ_per_K2_per_mol_of_atoms": 0.008, "density_g_per_cm3": 5.59, "volume_Å3_per_atom": 21.33, "magnetic_order": "none", "formation_energy_with_spin_orbit_eV_per_atom": -0.387, "band_gap_with_spin_orbit_eV": 0.0, "states_at_fermi_level_with_spin_orbit_per_eV_per_atom": 0.002, "dimensions_of_bonding": 3, "is_polar": false, "nearest_neighbours_Å": {"Cu–S": 2.31, "Sn–S": 2.44, "Hg–S": 2.57}, "neighbours": {"Cu": "4 S at 2.31 Å [CuS₄ tetrahedron, angles 105 to 118°]", "Hg": "4 S at 2.57 Å [HgS₄ tetrahedron]", "Sn": "4 S at 2.44 Å [SnS₄ tetrahedron, angles 102 to 114°]", "S": "2 Cu at 2.31 Å, 1 Sn at 2.44 Å and 1 Hg at 2.57 Å"}, "shortest_distances_of_other_pairs_Å": {"Cu–Hg": 3.91, "Cu–Sn": 3.91, "Cu–Cu": 3.95, "Hg–Sn": 3.95}, "lowest_mixture_of_other_formulas": [{"formula": "Cu3SnS4", "space_group": "I-42m", "share_of_atoms": 0.667, "formation_energy_eV_per_atom": -0.435, "structure_is_from": "Alexandria"}, {"formula": "HgS", "space_group": "P3_221", "share_of_atoms": 0.167, "formation_energy_eV_per_atom": -0.24, "structure_is_from": "the Materials Project"}, {"formula": "SnS2", "space_group": "P-3m1", "share_of_atoms": 0.125, "formation_energy_eV_per_atom": -0.492, "structure_is_from": "the Materials Project"}, {"formula": "Hg", "share_of_atoms": 0.042}], "energy_above_that_mixture_meV_per_atom": 6}, "measured": ["The measured optical gap is 0.9 eV, at an unstated temperature, taken here to be of the form with space group I-42m (Bhattacharya et al., Physical Chemistry Chemical Physics, 2022).", "The measured melting point is 1122 K, by differential thermal analysis (Marchuk et al., 2019).", "Measured: band gap 0.83 eV (powder, UV/Vis/NIR diffuse reflectance).", "Measured: density 5.66 g/cm³ (tetragonal, from X-ray cell).", "Measured: density 5.66 g/cm³ (tetragonal, X-ray density)."], "notes_on_the_results": {"notes": ["The states at the Fermi level are averaged over about 0.1 eV. The mesh of k-points doesn't resolve so few, so they and the Sommerfeld coefficient are only rough.", "Through its 4 S, Cu shares corners with 4 Cu (Cu–S–Cu 118°), 4 Hg and 4 Sn. Through its 4 S, Hg shares corners with 8 Cu and 4 Sn. Through its 4 S, Sn shares corners with 8 Cu and 4 Hg.", "The formation energy is relative to fcc Cu, solid Hg, grey Sn and orthorhombic S₈.", "The relaxed crystal is itself among the listed phases, one from the Materials Project, and the Materials Project or the COD lists a sample in its space group.", "No lower state came from starting with parallel spins.", "Any gap is under 0.05 eV, as the valence and conduction bands touch or nearly do. They are at most 0.01 eV apart.", "With spin–orbit coupling any gap is at most 0.03 eV."]}, "run_times": {"relaxation_and_ground_state": ["r²SCAN single point, 5 runs (8 atoms): from 10 s (200 k-points, light settings) to 21 s (600 k-points) on 4 vCPUs (AMD EPYC), summing to 73 s.", "r²SCAN relaxation (8 atoms, 245 k-points, 4 steps): 21 s on 4 vCPUs (AMD EPYC).", "r²SCAN single point with band energies, 3 runs (8 atoms, 245 k-points): from 10 s (bands at 11 k-points) to 24 s (bands at 115 k-points) on 4 vCPUs (AMD EPYC), summing to 44 s.", "r²SCAN single point with band energies (8 atoms, 245 k-points, bands at 394 k-points): 19 s on 16 vCPUs (AMD EPYC).", "r²SCAN single point with density of states (8 atoms, 147 k-points, 1,176-point k-mesh for the density of states): 19 s on 4 vCPUs (AMD EPYC).", "r²SCAN+SOC single point with density of states (8 atoms, 147 k-points, 1,176-point k-mesh for the density of states): 47 s on 16 vCPUs (AMD EPYC).", "r²SCAN+SOC single point with band energies (8 atoms, 147 k-points, bands at 10 k-points): 12 s on 16 vCPUs (AMD EPYC).", "Together these used 31 vCPU-minutes."]}}